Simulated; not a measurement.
{"property": "cleavage", "host": "HfB2", "host_structure": "AlB2-type", "plane": "(1 0 -1 0)", "series": ["The cleavage of AlB2-type HfB2", "The cleavage of AlB2-type crystals on (1 0 -1 0)"], "definition": "The work of separation is the energy to part the crystal at a cut, per unit area, and so is the sum of the two new faces' energies. The rigid one moves the two sides apart with no atom relaxed, and the traction is its slope with the opening. The cut is the one with the lowest relaxed work that was found in the plane's own cell, and the lowest work also counts any wider cell that was searched. Griffith's toughness is the stress intensity at which a sharp mode-I crack on this plane releases the lowest work, by anisotropic elasticity in plane strain. It is given as a range over the directions of the crack's front. It leaves out lattice trapping and plastic flow, so a ductile metal's real toughness is far higher. The z axis is the plane's normal, so a slab's upper face is (1 0 -1 0).", "method": "r²SCAN in VASP 6.6.1 (a patched build), on 18 atoms that are 16.3 Å thick, in a cell of 3.14 × 3.48 Å, with about 12.5 Å of vacuum once they're apart. The learned potential PET-MAD ranked 3 cuts of the plane's own cell, and searched the lowest for other forms, in 92 relaxations from shakes and bursts of heat. It searched 3 doubled cells likewise, for reconstructions and stepped cuts, in 1132 more. r²SCAN then relaxed the starts that are listed, and every value and structure here is DFT's. No atom was added or removed, and a reconstruction of a longer period would be missed. Proposed forms in which a layer peels off were left out, since in a metastable crystal they begin another phase. So were clean faces on which the search's heat or hard shakes had put an atom on another element's site, or sunk one metal below another, which takes diffusion. The slab's middle, with 4 of its atoms, was held as in the crystal. The rest was relaxed on 72 k-points, and the energy is on 192 k-points, with Methfessel–Paxton smearing of 0.2 eV and, where its faces differ, a dipole correction. A relaxation had that only if the slab has a gap and its two vacuum levels differ by over 1 eV. The closed cell has the same points in the plane, and its cut was opened by lengthening its third vector, with fewer points along that as it opens, which can move the curve's tail by up to 3% of the work. All values are from plane waves to 600 eV and the PAW datasets Hf_sv_GW and B_GW. Stresses were corrected for the basis's Pulay stress. Moments, parallel on each face, were tried on any d elements among the atoms that lose bonds. A magnetic state is given if it's over 4 meV lower, so where moments are just setting in, a traction can be too high by a few per cent of the peak. PBEsol, RPBE and r²SCAN+rVV10 repeated the key energies, and the traction at r²SCAN's peak, as single points on its structures, strained to their own lattices, but for r²SCAN+rVV10, which is on r²SCAN's. The other functionals had the starting moments of r²SCAN's magnetic states, and tried no others. Bader's charges are from critic2. Neighbours are listed out to 2.21 Å, or to 1.22 times the nearest one's distance if that is more, and gaps are those on the k-mesh. There is no spin–orbit coupling, zero-point motion or temperature.", "known_errors": "The main method missed its check against published measurements, most of them taken from abstracts or at second hand: Griffith's toughness was off by 64% (1.3 MPa√m) at the median of 12 measured planes of metallic crystals, and too low in 9, as plastic flow adds to the real one, and the order was right in 60% of the pairs whose measurements differ by over 30%. The plane of lowest toughness was one that is seen to cleave most readily in 36 of 47 crystals. In a sample of planes, a finer k-mesh or a thicker slab moved the work by under 1%, but by 3% where a face reconstructs deeply. Single points in a second code, our DFT code, on the same structures gave most works within 2%, and all within about 4%. With dispersion a slab still attracts its images: twice the vacuum raised such functionals' works by up to 0.013 J/m², which is 3% of a layered crystal's. A harder search of the wider cells was then added wherever a wider form competes, except in metallic elements, but such a plane may have a still lower one. The traction is that of the cut of the lowest rigid work, and on the learned potential another cut's peak is over 10% lower in 4% of planes.", "doubts": ["Some of these results are doubtful; see the notes after them."], "rigid_work_of_separation_J_per_m2": {"r2SCAN": 9.6, "PBEsol": 9.9, "RPBE": 8.61, "r2SCAN+rVV10": 10.15}, "relaxed_work_of_separation_J_per_m2": {"r2SCAN": 8.5, "PBEsol": 8.9, "RPBE": 7.6, "r2SCAN+rVV10": 9.09}, "relaxed_work_of_separation_in_a_wider_cell_J_per_m2": {"r2SCAN": 7.56, "PBEsol": 8.1, "RPBE": 6.75, "r2SCAN+rVV10": 8.18}, "agreement_on_the_lowest_work": "The methods span 1.43 J/m², or 19% of their mean size.", "peak_traction_GPa": {"r2SCAN": 58.9, "PBEsol": 60.7, "RPBE": 54.1, "r2SCAN+rVV10": 60.1}, "agreement_on_the_traction": "The methods span 6.6 GPa, or 11% of their mean size.", "opening_at_the_peak_r2SCAN_ang": 0.56, "Griffith_toughness_r2SCAN_MPa_sqrt_m": [2.12, 2.16], "stiffness_along_the_normal_r2SCAN_GPa": 622, "cut": {"bonds_broken_in_the_cell": "1 B–B of 1.81 Å, 6 Hf–B of 2.51 Å", "outermost_atoms": "1 Hf on the upper face and 1 B on the lower", "gap_between_its_atomic_planes_ang": 0.91, "bonds_broken_per_nm2": 64.1, "rigid_work_per_broken_bond_r2SCAN_eV": 0.93}, "perfect_crystal_r2SCAN": {"space_group": "P6/mmm (191)", "conventional_cell_to_which_the_indices_refer": {"a_ang": 3.136, "c_ang": 3.482, "gamma": 120.0}, "atoms": [{"element": "B", "neighbours_ang": "3 B at 1.811", "bader_charge_e": -0.82}, {"element": "Hf", "neighbours_ang": "12 B at 2.512", "bader_charge_e": 1.63}]}, "rigid_opening_r2SCAN": {"columns": ["opening_ang", "energy_J_per_m2", "traction_GPa", "largest_moment_muB"], "rows": ["0 | 0.0 | -0.01 | –", "0.15 | 0.264 | 32.3 | –", "0.3 | 0.894 | 49.8 | –", "0.45 | 1.708 | 57.5 | –", "0.56 | 2.35 | 58.9 | –", "0.6 | 2.585 | 58.7 | –", "0.8 | 3.722 | 54.3 | –", "1.05 | 4.967 | 44.1 | –", "1.4 | 6.21 | 28.6 | –", "1.9 | 7.372 | 19.3 | –", "2.6 | 8.453 | 11.9 | –", "3.6 | 9.244 | 4.68 | –", "apart | 9.597 | – | 0.37"]}, "starts_on_the_coarser_mesh_r2SCAN": [{"start": "the rigid cut", "work_J_per_m2": 8.5, "ended": "as the one given"}, {"start": "the rigid cut", "cut": {"bonds_broken_in_the_cell": "2 B–B of 1.81 Å, 4 Hf–B of 2.51 Å", "outermost_atoms": "1 B on both faces", "gap_between_its_atomic_planes_ang": 0.91}, "work_J_per_m2": 8.71}, {"start": "a shake of the best", "work_J_per_m2": 8.5}, {"start": "the potential's lowest", "cells": 2, "cut": "another, which is stepped", "work_J_per_m2": 7.56, "ended": "as the one given"}, {"start": "the potential's lowest", "cells": 2, "cut": "another, which is stepped", "work_J_per_m2": 7.91}], "relaxed_slab_r2SCAN": {"work_function_eV": {"upper_face": 4.01, "lower_face": 4.74}, "outermost_atoms_of_the_upper_face": [{"element": "Hf", "depth_ang": 0.0, "moved_outwards_ang": -0.07, "moved_sideways_ang": 0.0, "neighbours_ang": "2 B at 2.450, 4 B at 2.482", "bader_charge_e": 1.31}, {"element": "B", "depth_ang": 0.82, "moved_outwards_ang": 0.02, "moved_sideways_ang": 0.0, "neighbours_ang": "2 B at 1.811", "bader_charge_e": -1.26}, {"element": "B", "depth_ang": 1.72, "moved_outwards_ang": 0.02, "moved_sideways_ang": 0.0, "neighbours_ang": "2 B at 1.811, 1 B at 1.839", "bader_charge_e": -0.87}], "outermost_atoms_of_the_lower_face": [{"element": "B", "depth_ang": 0.0, "moved_outwards_ang": -0.29, "moved_sideways_ang": 0.0, "neighbours_ang": "2 B at 1.656", "bader_charge_e": -0.77}, {"element": "B", "depth_ang": 0.53, "moved_outwards_ang": 0.08, "moved_sideways_ang": 0.0, "neighbours_ang": "2 B at 1.656, 1 B at 1.888", "bader_charge_e": -0.01}, {"element": "Hf", "depth_ang": 1.54, "moved_outwards_ang": -0.02, "moved_sideways_ang": 0.0, "neighbours_ang": "2 B at 2.323, 2 B at 2.493, 4 B at 2.504, 4 B at 2.550", "bader_charge_e": 1.65}, {"element": "B", "depth_ang": 2.42, "moved_outwards_ang": 0.0, "moved_sideways_ang": 0.0, "neighbours_ang": "2 B at 1.809, 1 B at 1.888", "bader_charge_e": -0.84}], "structure": {"cell_ang": [[3.136, 0.0, 0.0], [0.0, 3.482, 0.0], [0.0, 0.0, 27.9]], "atoms_ang": ["B -1.568 -1.741 6.545", "B 0.000 -1.741 7.077", "Hf 1.568 0.000 8.083", "B 0.000 -1.741 8.965", "B 1.568 -1.741 9.868", "Hf 3.136 0.000 10.786", "B 1.568 -1.741 11.683", "B 3.136 -1.741 12.587", "Hf 4.704 0.000 13.493", "B 3.136 -1.741 14.398", "B 4.704 -1.741 15.303", "Hf 6.272 0.000 16.213", "B 4.704 -1.741 17.108", "B 6.272 -1.741 18.007", "Hf 7.840 0.000 18.934", "B 6.272 -1.741 19.846", "B 7.840 -1.741 20.752", "Hf 9.408 0.000 21.570"]}}, "slab_in_the_wider_cell_r2SCAN": {"cell": "4.69 × 4.69 Å at 96°", "sort": "a stepped cut, which shares the atoms otherwise between the sides", "work_function_eV": {"upper_face": 5.24, "lower_face": 5.14}, "outermost_atoms_of_the_upper_face": [{"element": "B", "depth_ang": 0.0, "neighbours_ang": "1 B at 1.724", "bader_charge_e": -1.29}, {"element": "Hf", "depth_ang": 0.72, "neighbours_ang": "2 B at 2.450, 2 B at 2.539, 2 B at 2.551, 2 B at 2.564", "bader_charge_e": 1.67}, {"element": "B", "depth_ang": 1.69, "neighbours_ang": "2 B at 1.805", "bader_charge_e": -1.2}, {"element": "B", "depth_ang": 1.72, "neighbours_ang": "1 B at 1.724, 2 B at 1.800", "bader_charge_e": -0.79}], "outermost_atoms_of_the_lower_face": [{"element": "B", "depth_ang": 0.0, "neighbours_ang": "2 B at 1.586", "bader_charge_e": -0.64}, {"element": "B", "depth_ang": 0.63, "neighbours_ang": "1 B at 1.586, 1 B at 1.765", "bader_charge_e": -0.62}, {"element": "Hf", "depth_ang": 1.44, "neighbours_ang": "1 B at 2.315, 2 B at 2.463, 3 B at 2.487, 2 B at 2.504, 2 B at 2.572, 1 B at 2.601", "bader_charge_e": 1.7}, {"element": "B", "depth_ang": 2.39, "neighbours_ang": "1 B at 1.765, 2 B at 1.811", "bader_charge_e": -0.75}], "structure": {"cell_ang": [[3.136, -3.482, 0.0], [3.136, 3.482, 0.0], [0.0, 0.0, 28.8]], "atoms_ang": ["B -1.568 -1.742 6.576", "B 3.145 -1.742 8.966", "B -0.111 -1.742 7.204", "B 3.248 -1.742 7.204", "Hf 1.568 -0.071 8.016", "Hf 4.704 0.070 8.016", "B -0.009 -1.742 8.966", "B 4.704 -1.742 11.687", "B 1.568 -1.742 9.861", "B 4.704 -1.742 9.882", "Hf 3.136 0.000 10.778", "Hf 6.272 0.000 10.778", "B 1.568 -1.742 11.673", "B 6.272 -1.742 14.398", "B 3.136 -1.742 12.587", "B 6.272 -1.742 12.587", "Hf 4.704 0.000 13.493", "Hf 7.841 0.000 13.493", "B 3.136 -1.742 14.398", "B 7.841 -1.742 17.117", "B 4.704 -1.742 15.303", "B 7.841 -1.742 15.303", "Hf 6.272 0.000 16.209", "Hf 9.409 0.000 16.209", "B 4.704 -1.742 17.121", "B 9.402 -1.742 19.848", "B 6.274 -1.742 18.020", "B 9.407 -1.742 18.020", "Hf 7.841 -0.002 18.943", "Hf 10.977 0.002 18.943", "B 6.279 -1.742 19.848", "B 10.977 -1.742 22.446", "B 7.841 -1.742 20.753", "B 10.977 -1.742 20.721", "Hf 9.409 0.000 21.730", "Hf 12.545 0.000 21.730"]}}, "notes_on_the_results": {"doubts": ["From either of two starts, a single point for PBEsol's value kept under half the moments of the state that it repeats, so it may be another magnetic state's.", "r²SCAN gave the host's atoms at the faces moments of up to 0.37 μB, though the crystal isn't a magnet. It tends to overstate metals' magnetism."]}, "run_times": ["r²SCAN relaxation of the crystal, in VASP (3 atoms): 289 s on 16 vCPUs (AMD EPYC).", "a search of cuts and their faces on the learned potential PET-MAD (18 atoms): 145 s on 16 vCPUs (Intel Xeon).", "r²SCAN relaxation of a slab, in VASP, 2 runs (18 atoms): 646 to 674 s each on 16 vCPUs (AMD EPYC, Intel Xeon).", "r²SCAN trial of moments, in VASP, 2 runs (18 atoms): 416 to 456 s each on 16 vCPUs (AMD EPYC).", "r²SCAN relaxation of a slab, from a shake, in VASP (18 atoms): 964 s on 16 vCPUs (Intel Xeon).", "r²SCAN single point of a slab, in VASP, 4 runs (18 atoms): 220 to 1,597 s each on 16 vCPUs (AMD EPYC, Intel Xeon).", "r²SCAN single point of the closed cell, in VASP (18 atoms): 341 s on 16 vCPUs (AMD EPYC).", "r²SCAN single point of a partly opened cut, in VASP, 11 runs (18 atoms): 449 to 1,767 s each on 16 vCPUs (AMD EPYC, Intel Xeon).", "PBEsol relaxation of the crystal, in VASP (3 atoms): 40 s on 16 vCPUs (AMD EPYC).", "PBEsol single point of the closed cell, in VASP (18 atoms): 158 s on 16 vCPUs (AMD EPYC).", "PBEsol single point of a slab, in VASP, 3 runs (18 atoms): 639 to 992 s each on 16 vCPUs (AMD EPYC, Intel Xeon).", "PBEsol single point of a partly opened cut, in VASP (18 atoms): 233 s on 16 vCPUs (AMD EPYC).", "RPBE relaxation of the crystal, in VASP (3 atoms): 40 s on 16 vCPUs (AMD EPYC).", "RPBE single point of the closed cell, in VASP (18 atoms): 180 s on 16 vCPUs (Intel Xeon).", "RPBE single point of a slab, in VASP, 2 runs (18 atoms): 521 to 793 s each on 16 vCPUs (AMD EPYC).", "RPBE single point of a partly opened cut, in VASP (18 atoms): 215 s on 16 vCPUs (AMD EPYC).", "r²SCAN+rVV10 single point of the closed cell, in VASP (18 atoms): 377 s on 16 vCPUs (Intel Xeon).", "r²SCAN+rVV10 single point of a slab, in VASP, 2 runs (18 atoms): 1,263 to 4,219 s each on 16 vCPUs (AMD EPYC).", "r²SCAN+rVV10 single point of a partly opened cut, in VASP (18 atoms): 575 s on 16 vCPUs (AMD EPYC).", "a search of faces in a wider cell on the learned potential PET-MAD, 6 runs (36 atoms): 260 to 959 s each on 16 vCPUs (AMD EPYC).", "r²SCAN relaxation of a slab, in VASP, 4 runs (36 atoms): 442 to 1,104 s each on 32 vCPUs (AMD EPYC, Intel Xeon).", "r²SCAN trial of moments, in VASP (36 atoms): 733 s on 32 vCPUs (AMD EPYC).", "r²SCAN single point of a slab, in VASP, 2 runs (36 atoms): 751 to 1,268 s each on 32 vCPUs (AMD EPYC, Intel Xeon).", "PBEsol single point of a slab, in VASP, 2 runs (36 atoms): 567 to 817 s each on 32 vCPUs (AMD EPYC).", "RPBE single point of a slab, in VASP, 2 runs (36 atoms): 771 to 1,157 s each on 32 vCPUs (AMD EPYC).", "r²SCAN+rVV10 single point of a slab, in VASP, 2 runs (36 atoms): 1,247 to 1,589 s each on 32 vCPUs (AMD EPYC, Intel Xeon).", "r²SCAN phonons and stiffness of the unstrained crystal, in VASP (24 atoms): 885 s on 32 vCPUs (AMD EPYC)."]}